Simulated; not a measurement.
{"formula": "UBiSb", "space_group": "P4/nmm", "property": "orbital make-up of the electronic states", "method": {"name": "r²SCAN+rVV10, with Löwdin's projections of the states", "program": "our DFT code", "known_error": "In our tests on 61 crystals, our DFT code and VASP agreed within 0.05 eV on a centre and 1 point on a share nine times in ten, but another choice of orbitals often changes a share by 10 to 60% of itself, and typically moves a centre by 0.1 eV, or by 0.3 for an early metal's d and 0.7 for a metal's p."}, "notes": ["Our DFT code projects the states on free atoms' orbitals, made orthogonal by Löwdin's method, and our own script averages over energy, so counts and shares are approximate.", "A shell's centre is the mean energy of the middle 80% of its filled states, over all its element's atoms, and its marks are the means around their 10% and 90% points. Its count includes its share of the bonds, so a formally empty shell has one too.", "Energies are from the Fermi level, and states are counted down to −12 eV, or −17 for U 6d, Bi 6s, Bi 6p, Sb 5s and Sb 5p. A shell may have gaps between its marks, so its centre is a mean and needn't be a level. Weight in a distant band can pull a mark far out, and the centre too.", "In reality the 5f states of U are much changed by spin–orbit coupling and by correlation, which are left out, so their figures are only a rough guide.", "Densities of states are of both spins, and are converged to about 5%, except beside narrow peaks and in dips. Those at the Fermi level are averaged over about 0.1 eV, so beside a steep edge they take in its tail.", "The rest of the states lies in shells that aren't named, such as most elements' outer s, or in no orbital, as between the atoms. Most metals' empty p shells aren't projected on, so their neighbours' counts and shares take in part of that weight.", "The d shell of U is wide enough to take in part of the neighbours' states, so its weight in the filled states and at the Fermi level can be too high.", "These states are calculated without spin–orbit coupling, which would split Bi 6p and Sb 5p.", "The remaining notes are on the crystal's structure and ground state.", "A partly filled 5f shell has several states in r²SCAN, and a calculation can end in one that is up to 0.1 eV per atom above the lowest, with another gap and another ranking of the magnetic orders. In our tests, r²SCAN's volumes for metals with moments on uranium ran from 4% too small to 7% too large.", "DFT can miss strong correlation in the 5f bands of uranium, so the real states at the Fermi level may be quite different.", "r²SCAN+rVV10 can give a metal moments that are too large, or that the real one lacks, and can choose the wrong order."], "caution": "The crystal's structure or ground state is in some doubt; see the notes after the results.", "structure": {"origin_choice": 2, "cell": {"a": 4.417, "c": 8.979}, "sites": [["U", "2c", 0.25, 0.25, 0.2932], ["Bi", "2a", 0.75, 0.25, 0], ["Sb", "2c", 0.25, 0.25, 0.6439]], "relaxed_in": "r²SCAN+rVV10", "starting_structure": "a calculated one from the Materials Project"}, "values": {"filled_shells": {"U 6d": {"electrons_per_atom": 2.6, "centre_eV": null, "lower_mark_eV": null, "upper_mark_eV": -0.8}, "U 5f": {"electrons_per_atom": 3.0, "centre_eV": -0.69, "lower_mark_eV": -1.6, "upper_mark_eV": -0.2}, "Bi 6s": {"electrons_per_atom": 1.7, "centre_eV": -10.97, "lower_mark_eV": -12.9, "upper_mark_eV": -6.1}, "Bi 6p": {"electrons_per_atom": 3.1, "centre_eV": null, "lower_mark_eV": null, "upper_mark_eV": -0.8}, "Sb 5s": {"electrons_per_atom": 1.5, "centre_eV": -8.87, "lower_mark_eV": -9.4, "upper_mark_eV": -7.4}, "Sb 5p": {"electrons_per_atom": 3.4, "centre_eV": -2.09, "lower_mark_eV": -3.8, "upper_mark_eV": -0.7}}, "states_at_the_fermi_level_per_eV_per_atom": 0.51, "mean_states_per_eV_per_atom_in_ranges_from_the_fermi_level": {"−1.5 to 0 eV": 1.12, "−0.3 to 0 eV": 0.74, "0 to 0.3 eV": 0.62, "0 to 1.5 eV": 1.19}, "shares_at_the_fermi_level_percent": {"U 5f": 54, "Bi 6p": 19, "Sb 5p": 12, "U 6d": 10, "Bi 6s": 3, "the rest": 2}, "states_at_the_fermi_level_per_eV_per_atom_of_its_element": {"U 6d": 0.16, "U 5f": 0.82, "Bi 6s": 0.042, "Bi 6p": 0.28, "Sb 5s": 0.005, "Sb 5p": 0.18}}, "ground_state": {"method": "r²SCAN+rVV10", "program": "our DFT code", "energy_above_hull_meV_per_atom": 22, "magnetic_order": "antiferromagnetic"}, "notes_on_the_results": {"notes": ["Part of U 6d lies far down, among the s bands, which pull its lower mark down to −9.1 eV, and can pull its centre too, which comes out at −2.92 eV, so neither is given as a value.", "Part of Bi 6p lies far down, among the s bands, which pull its lower mark down to −6.8 eV, and can pull its centre too, which comes out at −2.88 eV, so neither is given as a value.", "Within 1.5 eV of the Fermi level the density of states, per eV and atom and averaged over about 0.1 eV, is highest (1.94) at +1.35 eV. Within 1.5 eV of the Fermi level it is lowest (0.51) at +0.05 eV.", "The remaining notes are on the crystal's structure and ground state.", "The ground state's moments on uranium are the spins alone, without the orbital moments that spin–orbit coupling brings. The real moments on uranium, and their order, may be quite different, and in many such metals they vanish.", "In its magnetic order, a distortion strains the crystal by up to 1.5% and shifts atoms by up to 0.03 Å, which is averaged out in the structure that is given."]}, "run_times": {"this_property": ["Our DFT code, r²SCAN+rVV10 single point with density of states (12 atoms, 128 k-points, 960-point k-mesh for the density of states, spin-polarised): 4.0 min on 16 vCPUs (AMD EPYC)."]}}